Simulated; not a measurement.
{"property": "capture of carriers at a defect's level", "host": "zinc-blende GaAs", "formula": "GaAs", "space_group": "F-43m", "defect": "P on a site of Ga", "symbol": "P_Ga", "level": "(+1/0)", "series": ["Capture at the levels of P_Ga in zinc-blende GaAs", "Capture at the (+1/0) level of P_Ga in zinc-blende GaAs, alone and with a neighbouring defect", "Capture at the (+1/0) level of defects on a site of Ga in zinc-blende GaAs", "Capture at the (+1/0) level of P on a cation's site, in several hosts"], "method": "Every value is calculated by DFT, and not measured, in our plane-wave PAW DFT code. Each is under its method's name: the screened hybrid HSE06; DD-r²SCAN, which is r²SCAN with a share of 1/ε∞ = 0.086 of unscreened exact exchange; the middle-range hybrid HISS; or plain r²SCAN, whose gap is too narrow. The cell has 216 sites, on r²SCAN's lattice, with one mean-value k-point and smooth cutoffs centred on 300 eV (HSE06 and HISS) and 360 eV (DD-r²SCAN and r²SCAN). The defect's runs and the band edges take large frozen cores for As. Each charge's start came from a search of many sites, shapes and spins in r²SCAN and HSE06. HSE06 relaxed those starts. To find two states that a downhill path joins, one charge's structure is then given the other charge and relaxed. Each method relaxed both states at those spins, and followed each along the line through the minima, with closed shells kept unpolarised. Lower electronic states were searched for at both minima's structures, and not at the other points. The points take a looser SCF tolerance than the default, which moved a test's energy by under 0.2 meV. Where the carrier leaves its orbital on the defect, the difference of the two curves is extended as a straight line. Levels have Kumagai and Oba's correction (Phys. Rev. B 89, 195205), and count from that method's own band edges. The ions beyond the cell are added, as a second vibration that a point charge displaces, to the relaxation energies, Huang–Rhys factors, light, barriers and cross-sections. Cross-sections follow Alkauskas, Yan and Van de Walle (Phys. Rev. B 90, 075202), on each method's anharmonic curves. All take HSE06's electron–phonon coupling with the bands within 26 meV of the edge, uncorrected for the cell's charge, and a point charge's Sommerfeld factor at HSE06's harmonic mean mass. That analysis is by our own code. There is no spin–orbit coupling, dispersion term, vibrational entropy or narrowing of the gap by vibrations.", "lab_check": {"result": "This kind missed most of the marks that were set before it was compared with measurements. Only its levels passed. The figures are HSE06's, mostly for Si, Ge and GaN, and no gate oxide or silicon nitride was checked.", "levels": "Passed in HSE06 and DD-r²SCAN, and missed in the other two. 55 of 57 were found, and missed by 0.13 eV on average (10% of the gap), and by up to 0.67. DD-r²SCAN's missed by 0.13, HISS's by 0.18 and r²SCAN's by 0.28. Differences within a host missed by 0.14 eV, which is 90% of their mean size, though those over 0.2 eV had the right sign in 93% of pairs. The only three in oxides (Ga₂O₃ and ZnO) were all about 0.4 eV too shallow (34 to 71% of their depth). HSE06's gaps of GaN and AlN are 8% too narrow, and the other hybrids' 5 to 16% too wide. Oxides' gaps may be further off.", "relaxation_energies": "Missed. 20 were too large by 0.17 eV on average (53% of the measured mean), as an offset and not a factor, and the other hybrids' were larger still. In GaN about 0.07 eV of that comes from how the measured ones are defined. Changes within a host were good to 28%, and those over 0.1 eV had the right sign in 96% of pairs. Ten phonon energies were 37% too low, largely as they leave out the ions beyond the cell.", "light": "Missed. All 16 energies were too low, by 0.45 eV on average (17%; DD-r²SCAN's missed by 12% and HISS's by 11%) and by up to 1.3 in ZnO, though changes over 0.2 eV within a host all had the right sign. Ten widths in GaN were within 11% on average, but their order was unreliable.", "cross_sections": "Missed badly. 30 of 44 got a value. The 16 that release under three times their relaxation energy were off by a median factor of 10, and by up to 10⁵. The other 14 were off by a median factor of about 6,000, and by up to 10¹⁰ or more, nearly all too low, as were all 7 at attractive centres.", "barriers": "Missed. The cross-sections' own had a value for only 11, which missed by 0.02 eV on average, or as much as their size. Of the 16 classical barriers on the curves, 8 were under 0.1 eV, and the rest were 0.12 to 2.3 eV. So a high barrier or a small cross-section here doesn't show that the real capture is slow."}, "known_error": "A random sample, of 69 levels of 25 defects, was repeated in HSE06 in a cell about twice as large, at one k-point. In gaps over 2 eV the levels moved by 0.3% of the gap on average, the relaxation energies by 1.5% of their mean and the barriers by 5% of theirs. In narrower gaps those were 1.3%, 7% and 27%, the last mostly in a few cases. Cross-sections typically moved under twofold, but at worst by over 10⁵ (in Ge). By the later, fuller set of those repeats, about one in nine distances between the minima, and one in seven Huang–Rhys factors, moved by 10% or more. Searching 26 crossings in all coordinates changed their barriers by about 20% of their mean, and lowered 5 by over 0.1 eV. In a small cell, VASP's HSE06 repeated 172 sums of the two relaxation energies to 0.3% of their mean in the wider gaps, and to 0.5% in the narrower. In one more it ended in another electronic state, and was 55% higher. A barrier that rests on an extended curve is rough. Searching 47 defects again, with three times the random moves, found a state that was over 0.1 eV lower at 5 of their 154 stable charges (3%), all in oxides.", "definitions": "Q is the mass-weighted distance along the straight line from the higher charge's minimum (x = 0) to the lower's (x = 1). A charge's relaxation energy is its energy at the other's structure above its own minimum. Its phonon energy is from the cell's curvature along Q about that minimum, and its Huang–Rhys factor counts the phonons in its relaxation. A barrier on the curves is the least classical energy at which the two states meet, with the carrier at its band's edge. Tunnelling or a crossing off the line can make a real activation energy far lower, and a repulsive centre's field adds to it. Marcus's is (released − λ)²/4λ, for the mean relaxation energy λ, where the two are within twofold. A capture is inverted if it releases more than the final charge's relaxation energy. Light's energies are vertical ones, between the level and that band's edge. They're given where they lie in the gap and both charges keep the carrier on the defect, and don't show that it glows. A width is at half height, for a Gaussian. It takes one vibration along the line for all those in the cell, and so is narrower than they would give wherever soft and stiff ones both take part. A cross-section is for direct capture by many phonons alone, into one final structure, and is the coefficient over √(3kT/m), with the density-of-states mass. It leaves out capture through excited or hydrogen-like states, other vibrations, Auger capture and light, so a real one can be far larger. The carrier is taken to be in its band, though many oxides trap holes by themselves. A host's atom between the sites, with an empty site beside it, has sometimes just swung aside by about 1 Å, with its bonds whole. A small v is a vacancy.", "notes_with_values_in_HSE06_unless_they_name_another_method": ["Some of these results are doubtful; see the notes after them."], "band_gap_eV": {"HSE06": 1.35, "DD-r²SCAN": 1.35, "HISS": 1.72, "r²SCAN": 0.96}, "level_above_valence_band_eV": {"HSE06": 0.99, "DD-r²SCAN": 0.97, "HISS": 1.23, "r²SCAN": 0.73}, "distance_between_the_minima_u½Å": {"HSE06": 2.0, "DD-r²SCAN": 1.86, "HISS": 1.92, "r²SCAN": 1.84}, "longest_move_of_an_atom_Å": {"HSE06": 0.08, "DD-r²SCAN": 0.08, "HISS": 0.09, "r²SCAN": 0.08}, "part_of_each_relaxation_energy_from_ions_beyond_the_cell_eV": 0.01, "states": [{"charge": 1, "net_spin_μB": 1, "structure_in_HSE06": "One P lies on a 4-fold site of Ga, with 4 As at 2.42 to 2.46 Å.", "relaxation_energy_eV": {"HSE06": 0.14, "DD-r²SCAN": 0.13, "HISS": 0.15, "r²SCAN": 0.12}, "phonon_energy_meV": {"HSE06": 16, "DD-r²SCAN": 17, "HISS": 17, "r²SCAN": 16}, "Huang_Rhys_factor": {"HSE06": 8.2, "DD-r²SCAN": 7.5, "HISS": 8.1, "r²SCAN": 7.1}}, {"charge": 0, "net_spin_μB": 0, "structure_in_HSE06": "One P lies on a 4-fold site of Ga, with 4 As at 2.45 to 2.53 Å.", "relaxation_energy_eV": {"HSE06": 0.14, "DD-r²SCAN": 0.13, "HISS": 0.15, "r²SCAN": 0.12}, "phonon_energy_meV": {"HSE06": 16, "DD-r²SCAN": 17, "HISS": 18, "r²SCAN": 16}, "Huang_Rhys_factor": {"HSE06": 7.9, "DD-r²SCAN": 7.3, "HISS": 8.0, "r²SCAN": 6.8}}], "electron_capture": {"reaction": "P_Ga(+1) + e⁻ → P_Ga(0)", "centre": "attractive", "energy_released_eV": {"HSE06": 0.35, "DD-r²SCAN": 0.38, "HISS": 0.49, "r²SCAN": 0.22}, "barrier_rests_on_an_extended_curve_in": "HISS", "barrier_on_the_curves_eV": {"HSE06": 0.1, "DD-r²SCAN": 0.13, "HISS": 0.22, "r²SCAN": 0.03}, "Marcus's_barrier_eV": {"HSE06": 0.09, "DD-r²SCAN": 0.11, "HISS": 0.2, "r²SCAN": 0.02}, "emitted_light_eV": {"HSE06": 0.22, "DD-r²SCAN": 0.25, "HISS": 0.34, "r²SCAN": 0.1}, "its_width_at_0_K_eV": {"HSE06": 0.11, "DD-r²SCAN": 0.12, "HISS": 0.12}, "absorbed_light_that_frees_the_carrier_eV": {"HSE06": 0.49, "DD-r²SCAN": 0.52, "HISS": 0.64, "r²SCAN": 0.35}, "doubts_on_the_cross_section": "An attractive centre often captures much faster through its hydrogen-like states.", "direct_multiphonon_cross_section_at_300_K_cm²": {"HSE06": 9.6e-15, "DD-r²SCAN": 3.7e-15, "HISS": 2.7e-16, "r²SCAN": 6.4e-14}, "its_range_among_the_hybrids_in_decades": 1.6, "in_HSE06": {"coupling_eV_per_u½Å": 0.038, "coupling_taken_at": "P_Ga(0)", "Sommerfeld_factor_at_300_K": 3.2, "coefficient_at_300_K_cm³_per_s": 4.5e-07, "cross_section_cm²": {"150 K": 3.2e-15, "450 K": 1.5e-14}, "its_activation_energy_near_300_K_eV": 0.04}}, "hole_capture": {"reaction": "P_Ga(0) + h⁺ → P_Ga(+1)", "centre": "neutral", "energy_released_eV": {"HSE06": 0.99, "DD-r²SCAN": 0.97, "HISS": 1.23, "r²SCAN": 0.73}, "barrier_on_the_curves_eV": {"HSE06": 1.55, "DD-r²SCAN": 1.59, "HISS": "over 2.5", "r²SCAN": 0.83}, "Marcus's_barrier_eV": {"HSE06": 1.34, "DD-r²SCAN": 1.3, "HISS": 1.95, "r²SCAN": 0.78}, "emitted_light_eV": {"HSE06": 0.86, "DD-r²SCAN": 0.83, "HISS": 1.08, "r²SCAN": 0.61}, "its_width_at_0_K_eV": {"HSE06": 0.12, "DD-r²SCAN": 0.12, "HISS": 0.13, "r²SCAN": 0.11}, "absorbed_light_that_frees_the_carrier_eV": {"HSE06": 1.13, "DD-r²SCAN": 1.1, "HISS": 1.37, "r²SCAN": 0.85}, "doubts_on_the_cross_section": "In HSE06 the capture releases over three times its relaxation energy, where one vibration gives far too little, and other routes usually take over.", "direct_multiphonon_cross_section_at_300_K_cm²": {"HSE06": "under 1e-24", "DD-r²SCAN": "under 1e-24", "HISS": "under 1e-24", "r²SCAN": "under 1e-24"}, "in_HSE06": {"coupling_eV_per_u½Å": 0.0018, "coupling_taken_at": "P_Ga(+1)", "Sommerfeld_factor_at_300_K": 1.0}}, "agreement_between_methods": {"the_level_lies": {"in the gap's upper half": "HSE06, DD-r²SCAN, HISS and r²SCAN"}, "the_lower_barrier_on_the_curves_is": {"the electron's": "HSE06, DD-r²SCAN, HISS and r²SCAN"}, "the_electron's_capture_is": {"inverted": "HSE06, DD-r²SCAN, HISS and r²SCAN"}, "the_hole's_capture_is": {"inverted": "HSE06, DD-r²SCAN, HISS and r²SCAN"}, "range_of_λ_among_the_hybrids_as_percent_of_its_mean": 11}, "atoms_in_HSE06": {"orbital_that_takes_the_carrier": "By Löwdin's projections at x = 0.5 and one k-point, which can make like atoms differ, it has 16% on P1 (mostly s), 14% on As4 (mostly p), 14% on As3 (mostly p), 14% on As2 (mostly p) and 7% on As1 (mostly p), and 9% on the half of the atoms that is furthest from the defect.", "bonds_and_near_distances_that_change_most_Å_from_+1_to_0": ["As3–P1 2.460 → 2.526", "As2–P1 2.459 → 2.525", "As4–P1 2.463 → 2.526", "Ga2–As3 2.479 → 2.437", "As2–Ga1 2.480 → 2.438", "As2–Ga3 2.479 → 2.438"], "columns": "atom | place at x = 0, in Å from the defect's middle | move to x = 1, in Å | moments at x = 0 and 1, in μB | Bader charges likewise", "nearest_atoms": ["P1 | 0.00 0.00 0.00 | 0.02 -0.02 0.02 | 0.10 0.00 | -0.06 0.05", "As1 | -1.40 1.40 -1.40 | 0.00 -0.01 0.01 | 0.08 0.00 | -0.53 -0.58", "As2 | 1.40 -1.40 -1.46 | 0.03 -0.03 -0.07 | 0.14 0.00 | -0.55 -0.63", "As3 | 1.40 1.46 1.40 | 0.03 0.07 0.03 | 0.15 0.00 | -0.55 -0.63", "As4 | -1.46 -1.40 1.40 | -0.07 -0.03 0.03 | 0.15 0.00 | -0.55 -0.63", "Ga1 | -0.04 -2.84 -2.86 | 0.03 -0.01 -0.02 | 0.01 0.00 | 0.81 0.81", "Ga2 | -0.04 2.86 2.84 | 0.03 0.02 0.01 | 0.01 0.00 | 0.81 0.81", "Ga3 | 2.84 0.04 -2.87 | 0.01 -0.03 -0.01 | 0.01 0.00 | 0.81 0.81"]}, "curves_in_HSE06": {"columns": "x | Q in u½Å | the cell's energy in eV above its own minimum, of P_Ga(+1) | of P_Ga(0). Brackets mark a point that the curve leaves out, as one charge's electrons are changing their state there or before it, and a dash one that wasn't obtained.", "points": ["-4.68 | -9.38 | 2.588 | –", "-3.44 | -6.89 | 1.403 | (2.069)", "-2.24 | -4.48 | 0.595 | (1.158)", "-1.07 | -2.14 | 0.137 | 0.496", "0.00 | 0.00 | 0.000 | 0.121", "0.25 | 0.50 | 0.008 | 0.068", "0.50 | 1.00 | 0.031 | 0.031", "0.75 | 1.50 | 0.069 | 0.008", "1.00 | 2.00 | 0.124 | 0.000", "2.07 | 4.14 | 0.533 | 0.145", "3.16 | 6.33 | 1.253 | 0.606", "4.26 | 8.54 | 2.284 | 1.403", "5.42 | 10.86 | 3.690 | 2.599"]}, "host_crystal": {"primitive_cell_Å": ["2.8340 -2.8341 0.0000", "-2.8340 0.0000 -2.8340", "2.8340 2.8341 0.0000"], "supercell_matrix": [[3, 6, 3], [3, 0, 3], [3, 0, -3]], "nearest_image_Å": 17, "means_over_directions_in_r²SCAN": {"optical_permittivity": 11.67, "static_permittivity": 13.6, "mean_longitudinal_optical_phonon_meV": 36}, "masses_of_one_band_and_valley_in_HSE06": {"electron": {"density_of_states": 0.061, "harmonic_mean": 0.061}, "hole": {"density_of_states": 0.58, "harmonic_mean": 0.13}}}, "notes_on_the_results": {"notes_with_values_in_HSE06_unless_they_name_another_method": ["This P_Ga(0) lies 0.10 eV above the lowest that was found at that charge, though at one k-point that may only reflect how it's turned. The level between the two charges' lowest states is at 0.90 eV from the valence band's edge.", "The search for starts, in HSE06 or r²SCAN, met a state well under its own lowest P_Ga(0), at this charge or another, in which the host had rearranged further or another defect had formed. That state wasn't taken as a start.", "When the lowest P_Ga(0) was given a hole, a carrier stayed spread over the cell as it relaxed.", "In this host bonds that should be equal can come out slightly unequal. "]}, "run_times": ["HSE06 relaxation and search for lower electronic states in our DFT code, 4 runs (216 atoms): 25 to 31 s each on one H100.", "HSE06 in our DFT code: both charges' relaxations, the points of both curves, and the searches for lower electronic states (216 atoms): 246 s on one H100.", "HSE06 relaxation of the perfect supercell, and band edges in the primitive cell, in our DFT code (216 atoms): 13 s on one H200.", "HSE06 electron–phonon couplings with the band edges in our DFT code (216 atoms): 183 s on one H100.", "DD-r²SCAN in our DFT code: both charges' relaxations, the points of both curves, and the searches for lower electronic states (216 atoms): 330 s on one H100.", "DD-r²SCAN relaxation of the perfect supercell, and band edges in the primitive cell, in our DFT code (216 atoms): 17 s on one H100.", "HISS in our DFT code: both charges' relaxations, the points of both curves, and the searches for lower electronic states (216 atoms): 287 s on one H100.", "HISS relaxation of the perfect supercell, and band edges in the primitive cell, in our DFT code (216 atoms): 24 s on one H100.", "r²SCAN in our DFT code: both charges' relaxations, the points of both curves, and the searches for lower electronic states (216 atoms): 2,739 s on 32 vCPUs (Intel Xeon).", "r²SCAN relaxation of the perfect supercell, and band edges in the primitive cell, in our DFT code (216 atoms): 34 s on 32 vCPUs (AMD EPYC)."]}